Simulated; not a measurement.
{"formula": "Rb3HgMn2Br9", "space_group": "P-3m1", "property": "altermagnetism and spin splitting", "method": {"name": "r²SCAN+U+rVV10 (U = 1.7 eV on Mn)", "program": "dft", "known_error": "Its classing of a given order agreed with a second analysis for all 137 antiferromagnets in our tests, so it is as sure as the calculated order and structure."}, "notes": ["In the calculated order, spins are opposed in all of the Mn–Mn pairs at 5.33 Å and in none at 7.62 Å. The real crystal's pattern can be another.", "The values leave out spin–orbit coupling.", "The remaining notes are on the crystal's structure and ground state.", "In our tests on five chlorides and bromides, the gap in r²SCAN with a U was up to 1.5 eV too narrow.", "r²SCAN+U+rVV10 can choose the wrong magnetic order, or give one to a crystal that really has none."], "structure": {"cell": {"a": 7.623, "c": 9.347}, "sites": [["Rb", "1a", 0, 0, 0], ["Rb", "2d", "1/3", "2/3", 0.3352], ["Hg", "1b", 0, 0, 0.5], ["Mn", "2d", "1/3", "2/3", 0.8394], ["Br", "3e", 0.5, 0, 0], ["Br", "6i", 0.1704, 0.8296, 0.6726]], "relaxed_in": "r²SCAN+U+rVV10 (U = 1.7 eV on Mn)", "starting_structure": "a calculated one from the Alexandria database"}, "values": {"is_altermagnet": false, "largest_spin_moment_within_a_sphere_μB": 4.5}, "ground_state": {"method": "r²SCAN+U+rVV10", "program": "dft", "energy_above_hull_meV_per_atom": 38, "magnetic_order": "antiferromagnetic"}, "notes_on_the_results": {"notes": ["It isn't an altermagnet, since an inversion takes one spin's atoms to the other's, which makes the two spins' bands the same at every k-point. None of the orders that were searched is one."]}}